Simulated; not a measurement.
{"material": "amorphous Zn₀.₆Ti₀.₄O₁.₄ on GaN", "family": "amorphous insulators on GaN and silicon carbide", "design": {"channel": "GaN", "host": "Zn", "guest": "Ti", "share": 0.4, "nitrogen": 0}, "what": "one periodic stack of amorphous Zn₀.₆Ti₀.₄O₁.₄ and GaN(0001), with two interfaces", "formula": "Ga120Ti21Zn32H18N120O83", "method": "Quenched from the melt with the learned potential PET-MAD, and partly relaxed in r²SCAN with the channel's inner planes held. The barriers use this stack's line-up, HSE06 edges for the channel, and dielectric-dependent PBE0 edges for the vibrating glass. The channel is two mirrored halves, whose backs are capped with hydrogen and face each other across a gap.", "check_against_measurements": {"summary": "Barriers for holes were compared with 18 photoemission values from three groups, mostly of simple oxides on GaN. A change of insulator within one group's values was 0.63 eV off, against 1.03 eV for predicting no change, but among the metal oxides alone it was hardly better than predicting no change. Barriers for electrons failed the same check (1.6 eV off, no better than no change), and oxynitrides, the interface's own dipole and the other properties are unchecked.", "properties": {"barrier for holes": {"bar": "missed, with an error in a change of 0.63 eV, where 0.5 was allowed and predicting no change gives 1.03", "least_change_taken_as_resolved": "0.65 eV"}}, "failed": {"barrier for electrons": "an error in a change of 1.63 eV, against a bar of 0.50 and 1.60 for predicting no change"}}, "known_limit": "Against 12 measured cases on GaN and SiC, ten of this method's conduction edges were within about 0.8 eV, as often high as low. MgO's was about 3 eV too low, and that of an oxide of Al and Ti 1.5 eV too high. So a change in the barrier for electrons between insulators was no better than predicting none.", "caveats": ["By our own rule, a cell is partly crystallised if its cations' strongest Bragg peak is over half a perfect crystal's. Glassy ones have 0.15 to 0.4 of it, and some lie between.", "The hybrid's gaps of these glasses can miss those of real films by about 2 eV either way. Silica's is 9.9 eV against a measured 8.9 (Afanas'ev and Stesmans, 2000), and MgO's barriers on GaN are 2.3 eV for holes and 0.1 for electrons, against a measured 1.2 and 2.8 (Supardan and colleagues, 2019)."], "against_photoemission": "This very pair wasn't compared. In the check's ZnO on GaN, the barrier for holes is 0.71 eV below one group's measured value. This design may miss by another amount.", "quench_ps": 14.4, "partly_crystallised": false, "strongest_bragg_peak_of_the_cations": 0.245, "barriers_ev": {"electrons": 0.828, "holes": 0.816}, "r2scan_gap_at_one_k_point_ev": 2.308, "largest_force_left_ev_angstrom": 0.106, "structure_from_learned_potential": {"lattice_angstrom": [[9.567, 5.524, 0.0], [-9.567, 5.524, 0.0], [0.0, 0.0, 46.659]], "sites_fractional": [["Ga", 0.9945, 0.4971, 0.6], ["Ga", 0.1639, 0.8289, 0.6025], ["Ga", 0.9966, 0.9957, 0.6028], ["Ga", 0.1654, 0.333, 0.6017], ["Ga", 0.3332, 0.6644, 0.6001], ["Ga", 0.331, 0.1637, 0.6027], ["Ga", 0.496, 0.4959, 0.6007], ["Ga", 0.6629, 0.8267, 0.6001], ["Ga", 0.498, 0.9947, 0.6016], ["Ga", 0.6599, 0.3284, 0.6019], ["Ga", 0.8287, 0.6611, 0.6019], ["Ga", 0.8318, 0.1617, 0.6006], ["N", 0.1642, 0.6632, 0.5876], ["N", 0.3316, 0.9973, 0.5886], ["N", 0.1645, 0.1646, 0.5888], ["N", 0.3312, 0.4973, 0.587], ["N", 0.4987, 0.8308, 0.5866], ["N", 0.4954, 0.3288, 0.5877], ["N", 0.6635, 0.6607, 0.587], ["N", 0.8306, 0.9945, 0.5877], ["N", 0.6643, 0.1639, 0.5881], ["N", 0.8268, 0.4943, 0.5874], ["N", 0.9964, 0.8284, 0.5884], ["N", 0.9979, 0.3309, 0.5876], ["Ga", 0.1665, 0.6667, 0.5458], ["Ga", 0.3331, 0.9997, 0.5463], ["Ga", 0.1666, 0.1664, 0.5464], ["Ga", 0.3331, 0.4996, 0.5455], ["Ga", 0.5, 0.8333, 0.5453], ["Ga", 0.4994, 0.3325, 0.5459], ["Ga", 0.6665, 0.6657, 0.5455], ["Ga", 0.8334, 0.9992, 0.5458], ["Ga", 0.6663, 0.1665, 0.546], ["Ga", 0.8321, 0.4993, 0.5457], ["Ga", 0.9995, 0.8327, 0.5464], ["Ga", 0.0001, 0.3332, 0.5457], ["N", 0.0, 0.5, 0.532], ["N", 0.1667, 0.8333, 0.532], ["N", 0.0, 0.0, 0.532], ["N", 0.1667, 0.3333, 0.532], ["N", 0.3333, 0.6667, 0.532], ["N", 0.3333, 0.1667, 0.532], ["N", 0.5, 0.5, 0.532], ["N", 0.6667, 0.8333, 0.532], ["N", 0.5, 0.0, 0.532], ["N", 0.6667, 0.3333, 0.532], ["N", 0.8333, 0.6667, 0.532], ["N", 0.8333, 0.1667, 0.532], ["Ga", 0.0, 0.5, 0.49], ["Ga", 0.1667, 0.8333, 0.49], ["Ga", 0.0, 0.0, 0.49], ["Ga", 0.1667, 0.3333, 0.49], ["Ga", 0.3333, 0.6667, 0.49], ["Ga", 0.3333, 0.1667, 0.49], ["Ga", 0.5, 0.5, 0.49], ["Ga", 0.6667, 0.8333, 0.49], ["Ga", 0.5, 0.0, 0.49], ["Ga", 0.6667, 0.3333, 0.49], ["Ga", 0.8333, 0.6667, 0.49], ["Ga", 0.8333, 0.1667, 0.49], ["N", 0.1667, 0.6667, 0.4763], ["N", 0.3333, 1.0, 0.4763], ["N", 0.1667, 0.1667, 0.4763], ["N", 0.3333, 0.5, 0.4763], ["N", 0.5, 0.8333, 0.4763], ["N", 0.5, 0.3333, 0.4763], ["N", 0.6667, 0.6667, 0.4763], ["N", 0.8333, 1.0, 0.4763], ["N", 0.6667, 0.1667, 0.4763], ["N", 0.8333, 0.5, 0.4763], ["N", 0.0, 0.8333, 0.4763], ["N", 1.0, 0.3333, 0.4763], ["Ga", 0.1667, 0.6667, 0.4343], ["Ga", 0.3333, 1.0, 0.4343], ["Ga", 0.1667, 0.1667, 0.4343], ["Ga", 0.3333, 0.5, 0.4343], ["Ga", 0.5, 0.8333, 0.4343], ["Ga", 0.5, 0.3333, 0.4343], ["Ga", 0.6667, 0.6667, 0.4343], ["Ga", 0.8333, 1.0, 0.4343], ["Ga", 0.6667, 0.1667, 0.4343], ["Ga", 0.8333, 0.5, 0.4343], ["Ga", 0.0, 0.8333, 0.4343], ["Ga", 1.0, 0.3333, 0.4343], ["N", 0.0, 0.5, 0.4206], ["N", 0.1667, 0.8333, 0.4206], ["N", 0.0, 0.0, 0.4206], ["N", 0.1667, 0.3333, 0.4206], ["N", 0.3333, 0.6667, 0.4206], ["N", 0.3333, 0.1667, 0.4206], ["N", 0.5, 0.5, 0.4206], ["N", 0.6667, 0.8333, 0.4206], ["N", 0.5, 0.0, 0.4206], ["N", 0.6667, 0.3333, 0.4206], ["N", 0.8333, 0.6667, 0.4206], ["N", 0.8333, 0.1667, 0.4206], ["Ga", 0.0, 0.5, 0.3787], ["Ga", 0.1667, 0.8333, 0.3787], ["Ga", 0.0, 0.0, 0.3787], ["Ga", 0.1667, 0.3333, 0.3787], ["Ga", 0.3333, 0.6667, 0.3787], ["Ga", 0.3333, 0.1667, 0.3787], ["Ga", 0.5, 0.5, 0.3787], ["Ga", 0.6667, 0.8333, 0.3787], ["Ga", 0.5, 0.0, 0.3787], ["Ga", 0.6667, 0.3333, 0.3787], ["Ga", 0.8333, 0.6667, 0.3787], ["Ga", 0.8333, 0.1667, 0.3787], ["N", 0.1667, 0.6667, 0.365], ["N", 0.3333, 1.0, 0.365], ["N", 0.1667, 0.1667, 0.365], ["N", 0.3333, 0.5, 0.365], ["N", 0.5, 0.8333, 0.365], ["N", 0.5, 0.3333, 0.365], ["N", 0.6667, 0.6667, 0.365], ["N", 0.8333, 1.0, 0.365], ["N", 0.6667, 0.1667, 0.365], ["N", 0.8333, 0.5, 0.365], ["N", 0.0, 0.8333, 0.365], ["N", 1.0, 0.3333, 0.365], ["H", 0.3333, 1.0, 0.3431], ["H", 0.1667, 0.1667, 0.3431], ["H", 0.3333, 0.5, 0.3431], ["H", 0.5, 0.8333, 0.3431], ["H", 0.6667, 0.6667, 0.3431], ["H", 0.6667, 0.1667, 0.3431], ["H", 0.8333, 0.5, 0.3431], ["H", 0.0, 0.8333, 0.3431], ["H", 1.0, 0.3333, 0.3431], ["Ga", 1.0, 0.5011, 0.9995], ["Ga", 0.1715, 0.8352, 0.9998], ["Ga", 0.999, 0.0002, 0.0004], ["Ga", 0.1667, 0.3375, 0.0015], ["Ga", 0.3341, 0.6693, 0.9986], ["Ga", 0.3341, 0.1704, 0.0016], ["Ga", 0.5028, 0.5073, 0.9987], ["Ga", 0.6676, 0.8365, 0.001], ["Ga", 0.5005, 0.0055, 0.0004], ["Ga", 0.6652, 0.3354, 0.0006], ["Ga", 0.8342, 0.6686, 0.0008], ["Ga", 0.8325, 0.1669, 0.9993], ["N", 0.1669, 0.6657, 0.0136], ["N", 0.3333, 0.0033, 0.0142], ["N", 0.1648, 0.1683, 0.0138], ["N", 0.3352, 0.5038, 0.0133], ["N", 0.4989, 0.8361, 0.0133], ["N", 0.4998, 0.3392, 0.0136], ["N", 0.669, 0.6701, 0.0143], ["N", 0.8352, 0.0028, 0.014], ["N", 0.6671, 0.1694, 0.0141], ["N", 0.8346, 0.5017, 0.0136], ["N", 0.0036, 0.8357, 0.0132], ["N", 0.9985, 0.3348, 0.0135], ["Ga", 0.1669, 0.6661, 0.0554], ["Ga", 0.3334, 0.0, 0.0559], ["Ga", 0.1662, 0.1666, 0.0558], ["Ga", 0.3344, 0.5011, 0.0553], ["Ga", 0.4995, 0.8334, 0.0554], ["Ga", 0.5004, 0.3348, 0.0556], ["Ga", 0.6668, 0.6669, 0.0558], ["Ga", 0.8337, 0.0006, 0.0557], ["Ga", 0.6669, 0.1669, 0.0556], ["Ga", 0.8339, 0.5002, 0.0556], ["Ga", 0.0008, 0.8337, 0.0554], ["Ga", 0.9993, 0.3335, 0.0555], ["N", 0.0, 0.5, 0.0694], ["N", 0.1667, 0.8333, 0.0694], ["N", 0.0, 0.0, 0.0694], ["N", 0.1667, 0.3333, 0.0694], ["N", 0.3333, 0.6667, 0.0694], ["N", 0.3333, 0.1667, 0.0694], ["N", 0.5, 0.5, 0.0694], ["N", 0.6667, 0.8333, 0.0694], ["N", 0.5, 0.0, 0.0694], ["N", 0.6667, 0.3333, 0.0694], ["N", 0.8333, 0.6667, 0.0694], ["N", 0.8333, 0.1667, 0.0694], ["Ga", 0.0, 0.5, 0.1113], ["Ga", 0.1667, 0.8333, 0.1113], ["Ga", 0.0, 0.0, 0.1113], ["Ga", 0.1667, 0.3333, 0.1113], ["Ga", 0.3333, 0.6667, 0.1113], ["Ga", 0.3333, 0.1667, 0.1113], ["Ga", 0.5, 0.5, 0.1113], ["Ga", 0.6667, 0.8333, 0.1113], ["Ga", 0.5, 0.0, 0.1113], ["Ga", 0.6667, 0.3333, 0.1113], ["Ga", 0.8333, 0.6667, 0.1113], ["Ga", 0.8333, 0.1667, 0.1113], ["N", 0.1667, 0.6667, 0.125], ["N", 0.3333, 1.0, 0.125], ["N", 0.1667, 0.1667, 0.125], ["N", 0.3333, 0.5, 0.125], ["N", 0.5, 0.8333, 0.125], ["N", 0.5, 0.3333, 0.125], ["N", 0.6667, 0.6667, 0.125], ["N", 0.8333, 1.0, 0.125], ["N", 0.6667, 0.1667, 0.125], ["N", 0.8333, 0.5, 0.125], ["N", 0.0, 0.8333, 0.125], ["N", 1.0, 0.3333, 0.125], ["Ga", 0.1667, 0.6667, 0.167], ["Ga", 0.3333, 1.0, 0.167], ["Ga", 0.1667, 0.1667, 0.167], ["Ga", 0.3333, 0.5, 0.167], ["Ga", 0.5, 0.8333, 0.167], ["Ga", 0.5, 0.3333, 0.167], ["Ga", 0.6667, 0.6667, 0.167], ["Ga", 0.8333, 1.0, 0.167], ["Ga", 0.6667, 0.1667, 0.167], ["Ga", 0.8333, 0.5, 0.167], ["Ga", 0.0, 0.8333, 0.167], ["Ga", 1.0, 0.3333, 0.167], ["N", 0.0, 0.5, 0.1807], ["N", 0.1667, 0.8333, 0.1807], ["N", 0.0, 0.0, 0.1807], ["N", 0.1667, 0.3333, 0.1807], ["N", 0.3333, 0.6667, 0.1807], ["N", 0.3333, 0.1667, 0.1807], ["N", 0.5, 0.5, 0.1807], ["N", 0.6667, 0.8333, 0.1807], ["N", 0.5, 0.0, 0.1807], ["N", 0.6667, 0.3333, 0.1807], ["N", 0.8333, 0.6667, 0.1807], ["N", 0.8333, 0.1667, 0.1807], ["Ga", 0.0, 0.5, 0.2227], ["Ga", 0.1667, 0.8333, 0.2227], ["Ga", 0.0, 0.0, 0.2227], ["Ga", 0.1667, 0.3333, 0.2227], ["Ga", 0.3333, 0.6667, 0.2227], ["Ga", 0.3333, 0.1667, 0.2227], ["Ga", 0.5, 0.5, 0.2227], ["Ga", 0.6667, 0.8333, 0.2227], ["Ga", 0.5, 0.0, 0.2227], ["Ga", 0.6667, 0.3333, 0.2227], ["Ga", 0.8333, 0.6667, 0.2227], ["Ga", 0.8333, 0.1667, 0.2227], ["N", 0.1667, 0.6667, 0.2364], ["N", 0.3333, 1.0, 0.2364], ["N", 0.1667, 0.1667, 0.2364], ["N", 0.3333, 0.5, 0.2364], ["N", 0.5, 0.8333, 0.2364], ["N", 0.5, 0.3333, 0.2364], ["N", 0.6667, 0.6667, 0.2364], ["N", 0.8333, 1.0, 0.2364], ["N", 0.6667, 0.1667, 0.2364], ["N", 0.8333, 0.5, 0.2364], ["N", 0.0, 0.8333, 0.2364], ["N", 1.0, 0.3333, 0.2364], ["H", 0.3333, 1.0, 0.2582], ["H", 0.1667, 0.1667, 0.2582], ["H", 0.3333, 0.5, 0.2582], ["H", 0.5, 0.8333, 0.2582], ["H", 0.6667, 0.6667, 0.2582], ["H", 0.6667, 0.1667, 0.2582], ["H", 0.8333, 0.5, 0.2582], ["H", 0.0, 0.8333, 0.2582], ["H", 1.0, 0.3333, 0.2582], ["Ti", 0.1812, 0.8749, 0.8892], ["Zn", 0.8955, 0.9841, 0.8213], ["O", 0.5289, 0.5484, 0.9597], ["O", 0.2841, 0.9584, 0.8023], ["O", 0.1889, 0.5267, 0.6863], ["Zn", 0.8188, 0.3281, 0.9443], ["Zn", 0.9359, 0.5434, 0.7343], ["Ti", 0.1652, 0.1748, 0.9466], ["O", 0.6733, 0.3529, 0.7394], ["Ti", 0.3464, 0.8529, 0.9358], ["Ti", 0.4684, 0.6284, 0.7661], ["O", 0.8067, 0.508, 0.9094], ["Zn", 0.9328, 0.7681, 0.7021], ["Ti", 0.8118, 0.4803, 0.665], ["O", 0.6359, 0.7153, 0.7936], ["O", 0.9378, 0.8258, 0.8061], ["O", 0.197, 0.2089, 0.9104], ["O", 0.7724, 0.7828, 0.6899], ["O", 0.8167, 0.0729, 0.7929], ["Zn", 0.007, 0.6729, 0.9439], ["O", 0.4092, 0.2028, 0.7529], ["O", 0.492, 0.1876, 0.6945], ["Zn", 0.2548, 0.643, 0.8211], ["Zn", 0.6784, 0.8976, 0.7794], ["Ti", 0.2194, 0.3469, 0.8122], ["O", 0.3342, 0.9945, 0.9144], ["O", 0.3111, 0.5936, 0.746], ["O", 0.4764, 0.4792, 0.6406], ["Ti", 0.9301, 0.6162, 0.877], ["O", 0.5227, 0.9811, 0.6409], ["Zn", 0.7624, 0.6526, 0.8125], ["Zn", 0.8377, 0.8376, 0.944], ["O", 0.1057, 0.7409, 0.8581], ["Zn", 0.4903, 0.3792, 0.8375], ["Zn", 0.5223, 0.3716, 0.776], ["O", 0.8212, 0.3183, 0.6816], ["O", 0.8431, 0.6747, 0.9609], ["O", 0.9887, 0.1937, 0.8754], ["O", 0.4878, 0.6451, 0.6815], ["Ti", 0.5263, 0.6907, 0.9345], ["O", 0.0067, 0.0063, 0.9592], ["Zn", 0.0459, 0.0581, 0.7228], ["O", 0.1893, 0.8147, 0.961], ["O", 0.8836, 0.4272, 0.8649], ["O", 0.3756, 0.8115, 0.691], ["O", 0.86, 0.3383, 0.8028], ["Ti", 0.5343, 0.1776, 0.734], ["Ti", 0.2658, 0.6621, 0.7153], ["O", 0.8542, 0.9379, 0.7435], ["O", 0.1177, 0.6447, 0.7986], ["Zn", 0.6722, 0.1528, 0.66], ["O", 0.6578, 0.3397, 0.9613], ["Ti", 0.4294, 0.9601, 0.7832], ["O", 0.1378, 0.7006, 0.7289], ["Zn", 0.6696, 0.5081, 0.941], ["O", 0.3214, 0.1779, 0.9617], ["Ti", 0.3294, 0.4784, 0.6657], ["O", 0.8189, 0.6485, 0.8563], ["O", 0.8213, 0.1664, 0.9602], ["Zn", 0.7087, 0.7272, 0.8739], ["O", 0.4043, 0.5607, 0.9087], ["O", 0.1194, 0.9932, 0.7549], ["O", 0.1703, 0.3668, 0.6411], ["O", 0.4781, 0.8338, 0.7952], ["O", 0.6443, 0.4829, 0.6841], ["Zn", 0.0493, 0.4653, 0.7822], ["O", 0.5941, 0.1351, 0.7828], ["O", 0.5214, 0.5152, 0.7507], ["O", 0.3458, 0.3474, 0.6854], ["O", 0.1649, 0.3316, 0.9611], ["Ti", 0.7855, 0.2037, 0.7759], ["O", 0.3724, 0.5513, 0.803], ["O", 0.3967, 0.9607, 0.7447], ["O", 0.3429, 0.6731, 0.6398], ["Ti", 0.72, 0.9439, 0.7216], ["O", 0.6945, 0.7299, 0.9143], ["Zn", 0.2554, 0.1066, 0.7832], ["O", 0.5256, 0.3398, 0.9115], ["Zn", 0.8692, 0.0215, 0.6638], ["O", 0.8427, 0.1618, 0.6401], ["Ti", 0.6727, 0.3339, 0.892], ["O", 0.6913, 0.2062, 0.9118], ["Zn", 0.9297, 0.8338, 0.7643], ["Zn", 0.3059, 0.6311, 0.8849], ["Ti", 0.5369, 0.711, 0.8299], ["Ti", 0.0218, 0.3686, 0.8696], ["O", 0.7179, 0.8548, 0.8427], ["Ti", 0.6558, 0.6588, 0.6645], ["Zn", 0.1586, 0.9829, 0.6587], ["O", 0.144, 0.4338, 0.84], ["O", 0.1451, 0.0009, 0.8717], ["Zn", 0.7429, 0.3655, 0.8272], ["O", 0.3938, 0.7198, 0.8501], ["O", 0.6774, 0.8479, 0.9617], ["O", 0.3087, 0.3149, 0.8598], ["O", 0.9994, 0.9924, 0.6419], ["O", 0.5973, 0.2971, 0.856], ["O", 0.6399, 0.3146, 0.6423], ["O", 0.3379, 0.6665, 0.9584], ["Ti", 0.4999, 0.8267, 0.6635], ["O", 0.5128, 0.8501, 0.9221], ["O", 0.12, 0.4655, 0.9004], ["Zn", 0.8901, 0.2571, 0.7144], ["O", 0.1079, 0.9417, 0.699], ["Zn", 0.2092, 0.909, 0.7306], ["O", 0.7153, 0.1038, 0.736], ["O", 0.9267, 0.5929, 0.6912], ["O", 0.5469, 0.5776, 0.8499], ["O", 0.6531, 0.4557, 0.8073], ["Zn", 0.9932, 0.3395, 0.6574], ["Zn", 0.4761, 0.1742, 0.939], ["O", 0.5792, 0.8042, 0.7422], ["O", 0.7903, 0.6221, 0.641], ["Zn", 0.17, 0.4958, 0.941], ["Zn", 0.1657, 0.6618, 0.6565], ["O", 0.0864, 0.1418, 0.8275], ["O", 0.6459, 0.7929, 0.6394], ["O", 0.013, 0.7662, 0.9072], ["O", 0.3505, 0.2878, 0.8029], ["O", 0.4909, 0.0162, 0.9608], ["O", 0.3359, 0.1609, 0.643], ["O", 0.9797, 0.5025, 0.6401], ["O", 0.6685, 0.9593, 0.6833], ["O", 0.1645, 0.8235, 0.6418], ["Zn", 0.0992, 0.7969, 0.8154], ["Ti", 0.1376, 0.1604, 0.8659], ["Zn", 0.3842, 0.3831, 0.8984], ["Zn", 0.6686, 0.5239, 0.7262], ["O", 0.9309, 0.3738, 0.748], ["Zn", 0.6621, 0.0182, 0.9412], ["O", 0.9981, 0.4968, 0.9584], ["O", 0.1215, 0.3348, 0.7831], ["Ti", 0.4694, 0.2971, 0.6682], ["O", 0.9473, 0.1276, 0.7003], ["O", 0.2417, 0.7414, 0.9063], ["O", 0.8574, 0.6667, 0.7403]]}, "structure_after_r2scan": {"lattice_angstrom": [[9.567, 5.524, 0.0], [-9.567, 5.524, 0.0], [0.0, 0.0, 46.659]], "sites_fractional": [["Ga", 0.9954, 0.4944, 0.6008], ["Ga", 0.1651, 0.8282, 0.6028], ["Ga", 0.9986, 0.9973, 0.6027], ["Ga", 0.1688, 0.335, 0.6015], ["Ga", 0.3352, 0.6656, 0.6004], ["Ga", 0.3336, 0.1649, 0.6025], ["Ga", 0.4979, 0.4963, 0.6004], ["Ga", 0.6649, 0.8277, 0.5998], ["Ga", 0.5006, 0.9955, 0.602], ["Ga", 0.662, 0.3299, 0.6017], ["Ga", 0.8308, 0.6608, 0.6012], ["Ga", 0.8338, 0.1623, 0.601], ["N", 0.1649, 0.6621, 0.5881], ["N", 0.3333, 0.9971, 0.5889], ["N", 0.1671, 0.166, 0.5887], ["N", 0.334, 0.4995, 0.5869], ["N", 0.5002, 0.8317, 0.5867], ["N", 0.4974, 0.3296, 0.5875], ["N", 0.6653, 0.6615, 0.5869], ["N", 0.8325, 0.9955, 0.5875], ["N", 0.6662, 0.1646, 0.5883], ["N", 0.8298, 0.4942, 0.5873], ["N", 0.9987, 0.8296, 0.5885], ["N", 1.0, 0.3304, 0.5876], ["Ga", 0.1664, 0.6664, 0.546], ["Ga", 0.3334, 0.9997, 0.5465], ["Ga", 0.1669, 0.1667, 0.5465], ["Ga", 0.3334, 0.5, 0.5455], ["Ga", 0.5001, 0.8335, 0.5454], ["Ga", 0.4996, 0.3326, 0.5458], ["Ga", 0.6666, 0.6659, 0.5454], ["Ga", 0.8337, 0.9995, 0.5458], ["Ga", 0.6665, 0.1665, 0.5462], ["Ga", 0.8326, 0.4992, 0.5457], ["Ga", 0.9999, 0.833, 0.5464], ["Ga", 0.0003, 0.3331, 0.5458], ["N", 0.0, 0.5, 0.532], ["N", 0.1667, 0.8333, 0.532], ["N", 0.0, 0.0, 0.532], ["N", 0.1667, 0.3333, 0.532], ["N", 0.3333, 0.6667, 0.532], ["N", 0.3333, 0.1667, 0.532], ["N", 0.5, 0.5, 0.532], ["N", 0.6667, 0.8333, 0.532], ["N", 0.5, 0.0, 0.532], ["N", 0.6667, 0.3333, 0.532], ["N", 0.8333, 0.6667, 0.532], ["N", 0.8333, 0.1667, 0.532], ["Ga", 0.0, 0.5, 0.49], ["Ga", 0.1667, 0.8333, 0.49], ["Ga", 0.0, 0.0, 0.49], ["Ga", 0.1667, 0.3333, 0.49], ["Ga", 0.3333, 0.6667, 0.49], ["Ga", 0.3333, 0.1667, 0.49], ["Ga", 0.5, 0.5, 0.49], ["Ga", 0.6667, 0.8333, 0.49], ["Ga", 0.5, 0.0, 0.49], ["Ga", 0.6667, 0.3333, 0.49], ["Ga", 0.8333, 0.6667, 0.49], ["Ga", 0.8333, 0.1667, 0.49], ["N", 0.1667, 0.6667, 0.4763], ["N", 0.3333, 1.0, 0.4763], ["N", 0.1667, 0.1667, 0.4763], ["N", 0.3333, 0.5, 0.4763], ["N", 0.5, 0.8333, 0.4763], ["N", 0.5, 0.3333, 0.4763], ["N", 0.6667, 0.6667, 0.4763], ["N", 0.8333, 1.0, 0.4763], ["N", 0.6667, 0.1667, 0.4763], ["N", 0.8333, 0.5, 0.4763], ["N", 0.0, 0.8333, 0.4763], ["N", 1.0, 0.3333, 0.4763], ["Ga", 0.1667, 0.6667, 0.4343], ["Ga", 0.3333, 1.0, 0.4343], ["Ga", 0.1667, 0.1667, 0.4343], ["Ga", 0.3333, 0.5, 0.4343], ["Ga", 0.5, 0.8333, 0.4343], ["Ga", 0.5, 0.3333, 0.4343], ["Ga", 0.6667, 0.6667, 0.4343], ["Ga", 0.8333, 1.0, 0.4343], ["Ga", 0.6667, 0.1667, 0.4343], ["Ga", 0.8333, 0.5, 0.4343], ["Ga", 0.0, 0.8333, 0.4343], ["Ga", 1.0, 0.3333, 0.4343], ["N", 0.0, 0.5, 0.4206], ["N", 0.1667, 0.8333, 0.4206], ["N", 0.0, 0.0, 0.4206], ["N", 0.1667, 0.3333, 0.4206], ["N", 0.3333, 0.6667, 0.4206], ["N", 0.3333, 0.1667, 0.4206], ["N", 0.5, 0.5, 0.4206], ["N", 0.6667, 0.8333, 0.4206], ["N", 0.5, 0.0, 0.4206], ["N", 0.6667, 0.3333, 0.4206], ["N", 0.8333, 0.6667, 0.4206], ["N", 0.8333, 0.1667, 0.4206], ["Ga", 0.0, 0.5, 0.3787], ["Ga", 0.1667, 0.8333, 0.3787], ["Ga", 0.0, 0.0, 0.3787], ["Ga", 0.1667, 0.3333, 0.3787], ["Ga", 0.3333, 0.6667, 0.3787], ["Ga", 0.3333, 0.1667, 0.3787], ["Ga", 0.5, 0.5, 0.3787], ["Ga", 0.6667, 0.8333, 0.3787], ["Ga", 0.5, 0.0, 0.3787], ["Ga", 0.6667, 0.3333, 0.3787], ["Ga", 0.8333, 0.6667, 0.3787], ["Ga", 0.8333, 0.1667, 0.3787], ["N", 0.1667, 0.6667, 0.365], ["N", 0.3333, 1.0, 0.365], ["N", 0.1667, 0.1667, 0.365], ["N", 0.3333, 0.5, 0.365], ["N", 0.5, 0.8333, 0.365], ["N", 0.5, 0.3333, 0.365], ["N", 0.6667, 0.6667, 0.365], ["N", 0.8333, 1.0, 0.365], ["N", 0.6667, 0.1667, 0.365], ["N", 0.8333, 0.5, 0.365], ["N", 0.0, 0.8333, 0.365], ["N", 1.0, 0.3333, 0.365], ["H", 0.3333, 1.0, 0.3431], ["H", 0.1667, 0.1667, 0.3431], ["H", 0.3333, 0.5, 0.3431], ["H", 0.5, 0.8333, 0.3431], ["H", 0.6667, 0.6667, 0.3431], ["H", 0.6667, 0.1667, 0.3431], ["H", 0.8333, 0.5, 0.3431], ["H", 0.0, 0.8333, 0.3431], ["H", 1.0, 0.3333, 0.3431], ["Ga", 0.0005, 0.5019, 0.9992], ["Ga", 0.172, 0.8356, 0.9996], ["Ga", 0.0, 0.0013, 0.0001], ["Ga", 0.1674, 0.3383, 0.0014], ["Ga", 0.335, 0.6702, 0.9986], ["Ga", 0.3345, 0.1712, 0.0013], ["Ga", 0.5039, 0.5085, 0.9985], ["Ga", 0.6682, 0.8372, 0.0009], ["Ga", 0.5009, 0.0063, 0.0001], ["Ga", 0.666, 0.3361, 0.0003], ["Ga", 0.835, 0.6695, 0.0006], ["Ga", 0.8331, 0.1674, 0.9992], ["N", 0.1676, 0.6664, 0.0135], ["N", 0.3338, 0.0041, 0.014], ["N", 0.1657, 0.1692, 0.0138], ["N", 0.3362, 0.5046, 0.0132], ["N", 0.4995, 0.8372, 0.0133], ["N", 0.5004, 0.3399, 0.0134], ["N", 0.6698, 0.671, 0.0143], ["N", 0.8362, 0.0036, 0.014], ["N", 0.6678, 0.1702, 0.014], ["N", 0.8352, 0.5025, 0.0135], ["N", 0.0046, 0.8368, 0.0131], ["N", 0.9992, 0.3356, 0.0134], ["Ga", 0.1668, 0.6662, 0.0552], ["Ga", 0.3334, 0.0002, 0.0557], ["Ga", 0.1662, 0.1667, 0.0558], ["Ga", 0.3345, 0.5012, 0.0552], ["Ga", 0.4995, 0.8336, 0.0553], ["Ga", 0.5004, 0.3349, 0.0554], ["Ga", 0.6669, 0.6669, 0.0557], ["Ga", 0.8338, 0.0007, 0.0556], ["Ga", 0.6668, 0.167, 0.0555], ["Ga", 0.8339, 0.5003, 0.0554], ["Ga", 0.0009, 0.8338, 0.0553], ["Ga", 0.9993, 0.3336, 0.0554], ["N", 0.0, 0.5, 0.0694], ["N", 0.1667, 0.8333, 0.0694], ["N", 0.0, 0.0, 0.0694], ["N", 0.1667, 0.3333, 0.0694], ["N", 0.3333, 0.6667, 0.0694], ["N", 0.3333, 0.1667, 0.0694], ["N", 0.5, 0.5, 0.0694], ["N", 0.6667, 0.8333, 0.0694], ["N", 0.5, 0.0, 0.0694], ["N", 0.6667, 0.3333, 0.0694], ["N", 0.8333, 0.6667, 0.0694], ["N", 0.8333, 0.1667, 0.0694], ["Ga", 0.0, 0.5, 0.1113], ["Ga", 0.1667, 0.8333, 0.1113], ["Ga", 0.0, 0.0, 0.1113], ["Ga", 0.1667, 0.3333, 0.1113], ["Ga", 0.3333, 0.6667, 0.1113], ["Ga", 0.3333, 0.1667, 0.1113], ["Ga", 0.5, 0.5, 0.1113], ["Ga", 0.6667, 0.8333, 0.1113], ["Ga", 0.5, 0.0, 0.1113], ["Ga", 0.6667, 0.3333, 0.1113], ["Ga", 0.8333, 0.6667, 0.1113], ["Ga", 0.8333, 0.1667, 0.1113], ["N", 0.1667, 0.6667, 0.125], ["N", 0.3333, 1.0, 0.125], ["N", 0.1667, 0.1667, 0.125], ["N", 0.3333, 0.5, 0.125], ["N", 0.5, 0.8333, 0.125], ["N", 0.5, 0.3333, 0.125], ["N", 0.6667, 0.6667, 0.125], ["N", 0.8333, 1.0, 0.125], ["N", 0.6667, 0.1667, 0.125], ["N", 0.8333, 0.5, 0.125], ["N", 0.0, 0.8333, 0.125], ["N", 1.0, 0.3333, 0.125], ["Ga", 0.1667, 0.6667, 0.167], ["Ga", 0.3333, 1.0, 0.167], ["Ga", 0.1667, 0.1667, 0.167], ["Ga", 0.3333, 0.5, 0.167], ["Ga", 0.5, 0.8333, 0.167], ["Ga", 0.5, 0.3333, 0.167], ["Ga", 0.6667, 0.6667, 0.167], ["Ga", 0.8333, 1.0, 0.167], ["Ga", 0.6667, 0.1667, 0.167], ["Ga", 0.8333, 0.5, 0.167], ["Ga", 0.0, 0.8333, 0.167], ["Ga", 1.0, 0.3333, 0.167], ["N", 0.0, 0.5, 0.1807], ["N", 0.1667, 0.8333, 0.1807], ["N", 0.0, 0.0, 0.1807], ["N", 0.1667, 0.3333, 0.1807], ["N", 0.3333, 0.6667, 0.1807], ["N", 0.3333, 0.1667, 0.1807], ["N", 0.5, 0.5, 0.1807], ["N", 0.6667, 0.8333, 0.1807], ["N", 0.5, 0.0, 0.1807], ["N", 0.6667, 0.3333, 0.1807], ["N", 0.8333, 0.6667, 0.1807], ["N", 0.8333, 0.1667, 0.1807], ["Ga", 0.0, 0.5, 0.2227], ["Ga", 0.1667, 0.8333, 0.2227], ["Ga", 0.0, 0.0, 0.2227], ["Ga", 0.1667, 0.3333, 0.2227], ["Ga", 0.3333, 0.6667, 0.2227], ["Ga", 0.3333, 0.1667, 0.2227], ["Ga", 0.5, 0.5, 0.2227], ["Ga", 0.6667, 0.8333, 0.2227], ["Ga", 0.5, 0.0, 0.2227], ["Ga", 0.6667, 0.3333, 0.2227], ["Ga", 0.8333, 0.6667, 0.2227], ["Ga", 0.8333, 0.1667, 0.2227], ["N", 0.1667, 0.6667, 0.2364], ["N", 0.3333, 1.0, 0.2364], ["N", 0.1667, 0.1667, 0.2364], ["N", 0.3333, 0.5, 0.2364], ["N", 0.5, 0.8333, 0.2364], ["N", 0.5, 0.3333, 0.2364], ["N", 0.6667, 0.6667, 0.2364], ["N", 0.8333, 1.0, 0.2364], ["N", 0.6667, 0.1667, 0.2364], ["N", 0.8333, 0.5, 0.2364], ["N", 0.0, 0.8333, 0.2364], ["N", 1.0, 0.3333, 0.2364], ["H", 0.3333, 1.0, 0.2582], ["H", 0.1667, 0.1667, 0.2582], ["H", 0.3333, 0.5, 0.2582], ["H", 0.5, 0.8333, 0.2582], ["H", 0.6667, 0.6667, 0.2582], ["H", 0.6667, 0.1667, 0.2582], ["H", 0.8333, 0.5, 0.2582], ["H", 0.0, 0.8333, 0.2582], ["H", 1.0, 0.3333, 0.2582], ["Ti", 0.1853, 0.8825, 0.8886], ["Zn", 0.8986, 0.9936, 0.8205], ["O", 0.5312, 0.5509, 0.9595], ["O", 0.2767, 0.9801, 0.8013], ["O", 0.1988, 0.5406, 0.6868], ["Zn", 0.8211, 0.3284, 0.944], ["Zn", 0.9474, 0.5633, 0.7347], ["Ti", 0.1663, 0.1778, 0.9462], ["O", 0.6769, 0.3696, 0.7406], ["Ti", 0.3476, 0.8553, 0.9356], ["Ti", 0.4716, 0.6338, 0.7665], ["O", 0.8087, 0.5176, 0.9083], ["Zn", 0.9511, 0.778, 0.7003], ["Ti", 0.8199, 0.477, 0.6651], ["O", 0.6322, 0.7288, 0.795], ["O", 0.9392, 0.8407, 0.803], ["O", 0.1998, 0.2148, 0.91], ["O", 0.7958, 0.7892, 0.6848], ["O", 0.8164, 0.0799, 0.7919], ["Zn", 0.0077, 0.675, 0.9431], ["O", 0.4139, 0.2127, 0.7534], ["O", 0.4957, 0.1983, 0.6949], ["Zn", 0.276, 0.6787, 0.8191], ["Zn", 0.6526, 0.9103, 0.7849], ["Ti", 0.2252, 0.3628, 0.8126], ["O", 0.3384, 0.999, 0.9141], ["O", 0.3149, 0.6025, 0.7466], ["O", 0.4815, 0.4817, 0.6403], ["Ti", 0.9365, 0.6252, 0.8761], ["O", 0.5287, 0.9827, 0.6413], ["Zn", 0.7686, 0.6685, 0.8106], ["Zn", 0.8396, 0.8406, 0.9439], ["O", 0.1125, 0.751, 0.8575], ["Zn", 0.4945, 0.384, 0.8368], ["Zn", 0.537, 0.3833, 0.7751], ["O", 0.809, 0.3181, 0.6828], ["O", 0.8448, 0.6768, 0.9607], ["O", 0.9909, 0.2004, 0.8746], ["O", 0.4995, 0.6497, 0.681], ["Ti", 0.5284, 0.6931, 0.9343], ["O", 0.0081, 0.0092, 0.959], ["Zn", 0.0567, 0.0843, 0.7175], ["O", 0.1897, 0.8162, 0.9607], ["O", 0.8881, 0.4364, 0.8643], ["O", 0.3961, 0.82, 0.6929], ["O", 0.8696, 0.3505, 0.8036], ["Ti", 0.5411, 0.1927, 0.7335], ["Ti", 0.2725, 0.6749, 0.716], ["O", 0.8617, 0.9628, 0.7358], ["O", 0.124, 0.6601, 0.7985], ["Zn", 0.6752, 0.1574, 0.6591], ["O", 0.6599, 0.3413, 0.9609], ["Ti", 0.4275, 0.9881, 0.7837], ["O", 0.1484, 0.7226, 0.7286], ["Zn", 0.6719, 0.5102, 0.9407], ["O", 0.3215, 0.1797, 0.9614], ["Ti", 0.3384, 0.487, 0.6659], ["O", 0.8295, 0.6612, 0.8547], ["O", 0.8226, 0.1671, 0.9601], ["Zn", 0.7224, 0.7356, 0.8742], ["O", 0.4049, 0.5639, 0.9088], ["O", 0.1216, 0.0203, 0.7525], ["O", 0.1827, 0.376, 0.6405], ["O", 0.4618, 0.8559, 0.7976], ["O", 0.6497, 0.4889, 0.6838], ["Zn", 0.0576, 0.4793, 0.7829], ["O", 0.6016, 0.155, 0.7844], ["O", 0.531, 0.5282, 0.7507], ["O", 0.3513, 0.3539, 0.6854], ["O", 0.1661, 0.3337, 0.9611], ["Ti", 0.79, 0.2191, 0.7766], ["O", 0.3772, 0.5655, 0.8041], ["O", 0.4054, 0.979, 0.7446], ["O", 0.3496, 0.6803, 0.6402], ["Ti", 0.7061, 0.9578, 0.724], ["O", 0.6974, 0.7352, 0.9142], ["Zn", 0.2511, 0.13, 0.7821], ["O", 0.5288, 0.3442, 0.9113], ["Zn", 0.8612, 0.006, 0.6642], ["O", 0.8427, 0.1589, 0.6405], ["Ti", 0.6775, 0.3411, 0.8915], ["O", 0.6991, 0.2141, 0.911], ["Zn", 0.9322, 0.8615, 0.7609], ["Zn", 0.3042, 0.6324, 0.8848], ["Ti", 0.5393, 0.7097, 0.8325], ["Ti", 0.0247, 0.3756, 0.8693], ["O", 0.7234, 0.8593, 0.8432], ["Ti", 0.6677, 0.659, 0.663], ["Zn", 0.1667, 0.9888, 0.6577], ["O", 0.1498, 0.4439, 0.8406], ["O", 0.1453, 0.0062, 0.8714], ["Zn", 0.7527, 0.3826, 0.8274], ["O", 0.3991, 0.7265, 0.8512], ["O", 0.678, 0.8496, 0.9618], ["O", 0.3123, 0.3192, 0.8593], ["O", 0.0048, 0.9988, 0.6418], ["O", 0.6023, 0.3051, 0.8555], ["O", 0.6415, 0.3175, 0.6419], ["O", 0.3397, 0.6687, 0.9584], ["Ti", 0.5055, 0.8253, 0.6631], ["O", 0.514, 0.852, 0.922], ["O", 0.1195, 0.4703, 0.9006], ["Zn", 0.8959, 0.2737, 0.7152], ["O", 0.1188, 0.9593, 0.698], ["Zn", 0.2184, 0.9334, 0.7309], ["O", 0.7152, 0.1262, 0.736], ["O", 0.9369, 0.5984, 0.6906], ["O", 0.5506, 0.5792, 0.8523], ["O", 0.662, 0.471, 0.8071], ["Zn", 0.0057, 0.3125, 0.6607], ["Zn", 0.4759, 0.1772, 0.9383], ["O", 0.5788, 0.8176, 0.7465], ["O", 0.7928, 0.6182, 0.6397], ["Zn", 0.1726, 0.4983, 0.941], ["Zn", 0.1581, 0.6542, 0.6573], ["O", 0.0908, 0.1507, 0.8266], ["O", 0.6514, 0.7991, 0.6391], ["O", 0.017, 0.7727, 0.9067], ["O", 0.3585, 0.308, 0.8026], ["O", 0.4921, 0.0188, 0.9605], ["O", 0.3412, 0.1653, 0.6428], ["O", 0.9793, 0.4909, 0.6409], ["O", 0.6803, 0.9602, 0.6849], ["O", 0.1654, 0.8208, 0.6422], ["Zn", 0.0989, 0.811, 0.8137], ["Ti", 0.1403, 0.167, 0.8651], ["Zn", 0.3879, 0.3874, 0.898], ["Zn", 0.6783, 0.539, 0.7252], ["O", 0.9354, 0.3905, 0.7486], ["Zn", 0.6627, 0.0195, 0.9412], ["O", 0.9985, 0.4983, 0.9581], ["O", 0.1276, 0.3478, 0.7832], ["Ti", 0.4749, 0.3054, 0.6677], ["O", 0.9832, 0.1831, 0.6946], ["O", 0.2434, 0.7459, 0.9061], ["O", 0.8658, 0.6857, 0.7391]]}, "definitions": "The barrier for holes is the channel's valence edge less the insulator's, and that for electrons is the insulator's conduction edge less the channel's. By our own rule, the glass's valence edge passes over one filled level for every 20 anions, which in oxides usually puts it 0.2 to 0.7 eV under the highest, and with nitrogen can put it further. Its conduction edge passes over up to as many empty levels that are spread over fewer than ten atoms.", "run_times": ["r²SCAN and HSE06 on the channel's crystal (4 atoms): 11 s on 16 vCPUs (Intel Xeon).", "melt, quench and vibrations of the glass with PET-MAD, 6 runs (120 atoms): 2,623 to 2,769 s each on 4 vCPUs (AMD EPYC).", "r²SCAN relaxation of the glass in the DFT code, 6 runs (120 atoms): 228 to 1,535 s each on 16 vCPUs (AMD EPYC, Intel Xeon).", "levels of the glass in the DFT code, once with HSE06 and twice with dielectric-dependent PBE0, 6 runs (120 atoms): 412 to 1,030 s each on 16 vCPUs (AMD EPYC, Intel Xeon).", "melt and quench of the insulator on the channel with PET-MAD, 10 runs (304 atoms): 596 to 3,582 s each on 16 vCPUs (AMD EPYC, Intel Xeon).", "r²SCAN relaxation of the stack in the DFT code, 10 runs (394 atoms): 591 to 1,697 s each on 16 vCPUs (Intel Xeon)."]}